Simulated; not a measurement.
{"formula": "La4FeSb2S10", "space_group": "Pbcm", "property": "a calculation that gave no result", "of": "the gap in a hybrid made for molecules, with unscreened exchange at long range", "method": {"name": "a long-range corrected hybrid, starting from the crystal as relaxed in r²SCAN", "program": "dft", "settings": {"hybrid": "CAM-B3LYP"}, "in_general": "CAM-B3LYP (Yanai et al., 2004) and LC-ωPBE (Vydrov and Scuseria, 2006) lack a crystal's screening. Spin–orbit coupling and zero-point motion are left out. Allowing for those, in our tests CAM-B3LYP's gaps were 1 to 3 eV too wide in semiconductors and main-group oxides, and LC-ωPBE's 4 to 5, reaching 5 and 7 with partly filled d shells. CAM-B3LYP was within about 1 eV in alkali halides and alkaline-earth fluorides. The DFT code gives the levels and the moments. Our own scripts find the band edges, taking levels between the k-mesh's points from a like hybrid of shorter range."}, "notes": ["Its times may leave out other runs that it had begun."], "structure": {"cell": {"a": 15.109, "b": 7.679, "c": 13.352}, "sites": [["La", "4c", 0.1245, 0.25, 0], ["La", "4c", 0.6256, 0.25, 0], ["La", "4d", 0.1907, 0.618, 0.25], ["La", "4d", 0.4376, 0.3773, 0.25], ["Fe", "4c", 0.3767, 0.25, 0], ["Sb", "4d", 0.0366, 0.9566, 0.25], ["Sb", "4d", 0.2841, 0.0455, 0.25], ["S", "4d", 0.1265, 0.2354, 0.25], ["S", "4d", 0.3739, 0.7598, 0.25], ["S", "8e", 0.0441, 0.5744, 0.1049], ["S", "8e", 0.2088, 0.588, 0.605], ["S", "8e", 0.2914, 0.0768, 0.6012], ["S", "8e", 0.4639, 0.0884, 0.1045]], "relaxed_in": "r²SCAN", "starting_structure": "a measured one from the Crystallography Open Database"}, "notes_on_the_results": {"notes": ["For this cell, the hybrid's levels need more than 48 GiB of memory, and no run with more gave a result here."]}, "run_times": {"this_calculation": ["The DFT code, check of an input that wasn't run, unfinished, 2 runs: 99 s to 2.0 min each on 32 vCPUs (Intel Xeon).", "PBEsol+U single point, 2 runs (136 atoms, 2 k-points, spin-polarised): 2.2 to 5.4 min each on 16 vCPUs (Intel Xeon).", "PBEsol+U search for the lowest filling of the orbitals (136 atoms, 2 k-points, spin-polarised, light settings): 8.5 min on 32 vCPUs (AMD EPYC).", "Together these used 8.5 vCPU-hours."]}}